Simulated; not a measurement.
{"formula": "ScGa3N4", "space_group": "Cm", "property": "point defect", "of": {"defect": "C on N's site", "site": ["N", "2a", 0.3067, 0, 0.3015]}, "method": {"name": "HSE06 supercell at one k-point, with the atoms relaxed from where r²SCAN left them after a search in PBEsol, and corrected for its size, with r²SCAN's changes of energy in a larger supercell of 144 atoms", "program": "VASP 6.6.1, with our DFT code for the band gap and the permittivities, and pydefect 0.10.1 for the correction", "known_error": "Only two deep acceptors' levels were checked, which were 0.06 and 0.13 eV deeper than measured; those tests had no larger supercell and no relaxation in the hybrid."}, "notes": ["Only the nearest neighbours are listed, so longer bonds may be left out. An element's sites are numbered in the order in which the structure lists them.", "The remaining notes are on the crystal's structure and ground state.", "The gap in r²SCAN is typically 20 to 30% too narrow, by our tests."], "caution": "Some of these results are doubtful; see the notes after them.", "structure": {"cell": {"a": 11.922, "b": 3.263, "c": 5.664, "beta": 118.33}, "sites": [["Sc", "2a", 0, 0, 0], ["Ga", "2a", 0.2433, 0, 0.9038], ["Ga", "2a", 0.4974, 0, 0.4916], ["Ga", "2a", 0.7493, 0, 0.4161], ["N", "2a", 0.057, 0, 0.7067], ["N", "2a", 0.3067, 0, 0.3015], ["N", "2a", 0.5645, 0, 0.242], ["N", "2a", 0.8014, 0, 0.8011]], "relaxed_in": "r²SCAN", "starting_structure": "an ordered model of a disordered alloy, made by putting other elements into a structure from the Materials Project or the Crystallography Open Database and relaxing it with the learned potential PET-OMat"}, "values": {"host_band_gap_eV": 3.39, "stable_charges": [3, 0, -1], "transition_levels": [{"charges": "+3/0", "above_valence_band_eV": 0.97, "below_conduction_band_eV": 2.42}, {"charges": "0/-1", "above_valence_band_eV": 1.06, "below_conduction_band_eV": 2.33}], "capture_of_a_carrier": {"charge_before": 0, "captures": "electron", "zero_phonon_line_eV": 2.33, "relaxation_energy_eV": 0.64, "mean_phonon_energy_meV": 58, "huang_rhys_factor": 11.0, "classical_barrier_to_nonradiative_capture_eV": 1.11, "emission_peak_if_radiative_eV": 1.69, "emission_width_at_300_K_eV": 0.5}}, "ground_state": {"method": "r²SCAN", "program": "our DFT code", "energy_above_hull_meV_per_atom": 135, "magnetic_order": "none"}, "notes_on_the_results": {"notes": ["Charges from +3 to −1 were calculated, in a supercell of 72 atoms whose images lie 9.8 Å apart. There, at one mean-value k-point, away from Γ, VASP relaxed 100 defect structures with PBEsol, and then, with r²SCAN, the best at each charge that the defect held. A relaxation stops, often at its first step in the second functional, once it is predicted to gain under 4 meV more in the first or 8 meV in the second, and that gain is counted. One that runs out of steps may have up to 50 meV left. The size correction (after Kumagai and Oba) uses a static permittivity of 10.5 to 11.8 by axis. Each of three sites of N had its own search through the charges. The numbers here are for the site N2, on which the defect costs least in r²SCAN, to within 0.05 eV, at a charge of 0. Of the four sites that N has, only three were calculated.", "VASP then relaxed the perfect cell and six of the defect's structures in HSE06, on the same lattice. The perfect cell's atoms moved by up to 0.01 Å, which gained 0.01 eV, and the defect's structures were given the same moves beforehand. The valence-band top is the perfect cell's highest level, moved by r²SCAN's step from its k-point to the true top, and the gap of 3.4 eV is HSE06's by our DFT code.", "With r²SCAN, VASP also relaxed the states that are stable or nearly so in a larger supercell, of 144 atoms whose images lie 12.4 Å apart, and corrected them likewise. That changed their energies by −0.54 eV at +3, −0.33 eV at +2, +0.01 eV at +1, 0.00 eV at 0 and 0.00 eV at −1. HSE06 wasn't run in that cell, and its energies at those charges are given the same changes. A still larger cell might move a level by up to as much again, either way.", "As the Fermi level rises through the gap, the defect's charge goes from +3 to 0, then −1. (+3/0) lies 0.97 eV above the valence-band top and 2.42 eV below the conduction-band bottom. It takes more than one electron at once (negative U), and there the charge +2 lies 0.46 eV higher and +1 lies 0.40 eV higher. (0/−1) lies 1.06 eV above the valence-band top and 2.33 eV below the conduction-band bottom.", "Counting from the valence-band top, the study from r²SCAN's energies, in the same gap, has (+3/0) at 0.86 eV; (0/−1) at 1.16 eV.", "At a charge of −1, it has 4 Ga at 1.98 Å, where N had 4 Ga at 2.00 Å. At a charge of 0, with one unpaired electron and 41% of the atoms' spin on one C, it has 4 Ga at 2.01 to 2.14 Å, where N had 4 Ga at 2.00 Å. At a charge of +3, it has 1 N at 1.32 Å and 1 Ga at 2.00 Å, where N had 4 Ga at 2.00 Å, and lies 0.7 Å off the site, and one N atom has moved 1.4 Å towards the defect's site.", "The defect's own relaxation in HSE06 gained 0.04 eV at +3, 0.03 eV at +2, 0.07 eV at +1, 0.03 eV at 0 and 0.01 eV at −1.", "At a charge of 0 the defect can capture an electron from the conduction-band bottom, which frees 2.33 eV. The atoms then move, by 1.7 amu^½ Å in mass-weighted distance, and give 0.64 eV to phonons, so the emission peaks at 1.69 eV. Of that relaxation, 0.17 eV is the correction for the cell's size, mostly for the ions' polarisation beyond it. The motion and its forces are only those within the cell. By the forces that set off that motion, the phonons' mean energy is 58 meV, and so the Huang–Rhys factor is 11. That makes the band 0.45 eV wide at half its height in the cold, and 0.50 eV at 300 K. The two states' parabolas cross 1.1 eV up, which is the classical barrier to capture without light. Any error in HSE06's gap passes into these energies. Stiff modes rule the phonons' mean energy, so the Huang–Rhys factor is a lower bound. In our one test, HSE06 put the emission of C in GaN 0.6 eV too low.", "The levels on the other sites are only for information, and are from r²SCAN's energies in the first supercell, counted from HSE06's valence-band top. On N1 it costs 0.54 eV more in mid-gap, and has (+3/0) at 0.69 eV; (0/−1) at 1.89 eV. On N3 it costs 1.11 eV more in mid-gap, and has (+3/0) at 1.06 eV; (0/−1) at 1.94 eV.", "HSE06 often makes so wide a gap too narrow, by a few tenths of an eV or, in the widest, by over 2 eV, so levels may lie further from one edge or both than is given, and one just inside the true gap may be missed."]}, "run_times": {"this_property": ["Our DFT code, r²SCAN single point (8 atoms, 96 k-points): 5 s on 4 vCPUs (Intel Xeon 6975P-C).", "Our DFT code, HSE06 single point with band energies (8 atoms, 108 k-points, bands at 4 k-points): 42 s on 16 vCPUs (AMD EPYC).", "Our DFT code, r²SCAN single point with band energies (8 atoms, 225 k-points, bands at 4 k-points): 8 s on 4 vCPUs (AMD EPYC 9R45).", "Our DFT code, r²SCAN DFPT Γ-point phonons, permittivity and Born charges with their ground state (8 atoms, 160 k-points, further k-points of its own for the field's response): 17 s on 16 vCPUs (AMD EPYC).", "pydefect, finite-size charge corrections, 131 runs: 2 to 4 s each on 4 vCPUs, summing to 5.3 min.", "Its runs, timed or not, include those on the perfect crystal, and the semilocal search for the defect's structures."]}}